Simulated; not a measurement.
{"formula": "BaNb2O6", "space_group": "Pmma", "property": "refractive index and optical absorption", "method": {"name": "r²SCAN by independent particles, moved to HSE06's gap, without excitons, local fields, phonons or spin–orbit coupling", "program": "dft", "known_error": "In our tests on 54 crystals with direct gaps over 1.2 eV, it missed the refractive index measured below the gap by 3% on average, while Abbe numbers were about a quarter too high, and absorption near the edge was often only half the measured."}, "notes": ["The onsets share the error of HSE06's gap. In our tests on 25 oxides of early transition metals to which it gave 2 to 4 eV, HSE06 missed the measured gap, mostly an edge of absorption, by 0.4 eV on average, and was usually too wide.", "Coordinates of k are in the reciprocal axes of the conventional cell.", "The remaining notes are on the crystal's structure and ground state.", "A real form can lie above another if it is made at high pressure or temperature. DFT can also misrank two forms, as r²SCAN puts rutile above anatase, and hcp Co above bcc.", "The gap in r²SCAN is typically 20 to 30% too narrow, by our tests."], "values": {"refractive_index_at_long_wavelengths": 2.2, "electronic_permittivity": 4.84, "refractive_index_at_589_nm": 2.28, "refractive_index_at_589_nm_by_polarisation": {"along a": 2.15, "along b": 2.41, "along c": 2.28}, "birefringence_at_long_wavelengths": 0.205, "birefringence_at_589_nm": 0.252, "abbe_number": 20, "onset_of_direct_absorption_at_1_per_μm_eV": 3.91, "onset_above_band_gap_eV": 0.64, "onset_of_direct_absorption_at_10_per_μm_eV": 4.23, "direct_absorption_at_589_nm_per_μm": 0, "efficiency_of_an_ideal_solar_cell_0.5_μm_thick_by_direct_absorption_percent": 0.1}, "structure": {"cell": {"a": 10.506, "b": 3.924, "c": 6.161}, "sites": [["Ba", "2e", 0.25, 0, 0.1828], ["Nb", "4j", 0.0775, 0.5, 0.7147], ["O", "2b", 0, 0.5, 0], ["O", "2f", 0.25, 0.5, 0.844], ["O", "4i", 0.0849, 0, 0.7205], ["O", "4j", 0.1076, 0.5, 0.3968]], "relaxed_in": "r²SCAN", "starting_structure": "a calculated one from the Materials Project"}, "ground_state": {"method": "r²SCAN", "program": "dft", "energy_above_hull_meV_per_atom": 36, "magnetic_order": "none"}, "notes_on_the_results": {"notes": ["Every transition is moved up by 0.94 eV, which makes the least direct gap 3.89 eV, as in HSE06. The band gap in HSE06 is 3.27 eV, and without phonons nothing is absorbed between the two.", "The transition across r²SCAN's least direct gap, at the zone-boundary point k = (0, 0, 0.5), is allowed: its Kane energy 2|p|²/m is 1.3 eV, as a mean over polarisations (0.00 along a, 4.0 along b and 0.00 along c).", "Some polarisation reaches 1 per μm at 3.89 eV, and at 4.19 eV all of them do, a spread of 0.30 eV. By axis, it is first reached at 4.19 eV along a, 3.89 eV along b and 4.15 eV along c.", "Up to 11 eV, the mean ε₂, smoothed, has peaks of 7.0 at 5.6 eV, 7.0 at 6.4 eV and 5.4 at 9.6 eV.", "The remaining notes are on the crystal's structure and ground state.", "The crystal lies 36 meV per atom above another structure of this formula, a measured one (COD 1534920) in space group P2_1/c."]}, "run_times": {"this_property": ["HSE06 single point with band energies (18 atoms, 48 k-points, bands at 1 k-point): 80 s on 16 vCPUs (AMD EPYC).", "r²SCAN single point with independent-particle optics, 2 runs (18 atoms, 72 k-points): 28 s (1 k-point for the optics, 59 empty bands) and 12 min (85 empty bands) on 4 vCPUs.", "Together these used 70 vCPU-minutes."]}}